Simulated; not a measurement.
{"material": "amorphous SiO₂/largely crystalline HfO₂ with an oxide layer of 75% Ce and 25% Sc", "family": "dipole layers between amorphous silica and largely crystalline hafnia", "design": {"dopant": "Ce", "codopant": "Sc", "share": 25}, "added_cations_1e14_per_cm2": {"Ce": 5.44, "Sc": 1.81}, "method": "Learned potentials made this structure. NEP89 quenched the two films, and PET-MAD relaxed them, and then, with every mass set to 25 u, melted the middle of the stack at 5000 K, held it at 3200 K for 4.5 ps, cooled it to 1400 K in 9 ps and then to 100 K, and relaxed it. r²SCAN at 500 eV (PAW, Γ point, dipole correction) then relaxed it for up to 12 steps, towards 0.12 eV/Å. Atoms tagged 0 stayed where the potentials put them, and those tagged 2 moved as one body. The undoped stacks' and crystalline oxides' values were calculated beforehand in the DFT code, with the same PAW files. A threshold shift is the vacuum step of a blank, which is the same stack with a layer of HfO₂, less this stack's.", "check_against_measurements": "This method missed its check: for six elements, differences between mean shifts were 0.32 V off, where 0.25 was allowed and predicting no change gives 0.44. That supports a large change's direction, and not its size. The other quantities are unchecked. No measured shift was compared for Ce. Measured with Sc alone, in other stacks: −0.05 V for a whole film of its oxide, with fixed charge taken out (Adachi et al., ECS Transactions 11(4), 157, 2007).", "limits": "There is no silicon channel, gate metal or fixed charge, and the layer was put at the interface by hand. The potentials have no explicit long-range electrostatics. PET-MAD's energies favour large dipoles more than r²SCAN's do, so it probably exaggerates differences between layers. The slab's free faces can set its gap. The melt's height is fixed by an assumed volume for each oxide, which the added thickness mostly repeats.", "note": "This is one small glass. Its step scatters from glass to glass by 0.6 to 1.2 V, depending on the layer, so only the mean of many is a prediction. A state's shares are as the DFT code divides it among the atoms, and another division would give other shares.", "zero_of_the_shifts": "The blank only adds HfO₂ to HfO₂, which should shift nothing, yet its vacuum step lies 0.26 ± 0.05 V from that of the stack with no layer, for an unknown cause. So the zero of these shifts is unsure by about that much, and those from the blank were mostly more negative than the measured ones.", "threshold_shift_of_all_cells_V": {"mean": -0.376, "standard_error": 0.057, "cells": 125, "mean_from_the_stack_with_no_layer": -0.111}, "r2SCAN": {"vacuum_step_hafnia_less_silica_eV": -0.955, "slab_gap_eV": 1.364, "highest_filled_state_shares": {"Si": 0.0, "O": 0.93, "Hf": 0.05, "Ce": 0.02, "Sc": 0.0}, "lowest_empty_state_shares": {"Si": 0.0, "O": 0.03, "Hf": 0.0, "Ce": 0.97, "Sc": 0.0}, "threshold_shift_V": -0.449, "largest_force_left_eV_per_angstrom": 0.079, "dopants": {"Ce": {"effective_coordination_number": 4.64, "oxygen_bond_angstrom": 2.209, "share_of_its_oxygens_on_Si": 0.32, "share_of_its_oxygens_on_Hf": 0.45}, "Sc": {"effective_coordination_number": 4.79, "oxygen_bond_angstrom": 2.087, "share_of_its_oxygens_on_Si": 0.45, "share_of_its_oxygens_on_Hf": 0.27}}, "Si_O_Si_bridges": 44, "oxygens_on_one_Si": 8, "O_O_bonds": 0}, "structure_from_the_learned_potentials": {"cell_angstrom": [10.5, 10.5, 29.0], "elements": "Si O Si O O Si Si O Si O O O O Si O Si O O O O Si O Si O O Si Si Si O O O O Si O O Si O O O Si O O O Si O Si O O O O O O O Si Si O O O O O O O Si Si Si O Si O O Si O O O Hf O O O Hf Hf O Hf O O O O O O O O O O Hf O O O Hf O O O Hf O O O O O Hf O O O Hf O Hf O Hf Hf O Hf O O O O O Hf Hf O Hf Hf O O O Hf O Hf Hf O O Hf O O O Hf O Hf Hf O O O Ce Ce O O Ce Ce O O O O O Ce O O Sc O O Ce Sc O", "tags": "00001100011011111111101000011110101011010100110101001100111000000000110012211121221212212221111111212211222122122122121112221111221221122122211111111111111111111111111", "positions_angstrom": [[4.75, 7.036, 8.48], [2.42, 5.132, 5.734], [0.911, 1.338, 5.999], [9.968, 1.146, 5.23], [8.312, 0.878, 11.847], [7.373, 5.714, 9.176], [4.015, 5.354, 6.112], [6.361, 6.863, 8.69], [9.177, 10.267, 5.663], [10.122, 8.144, 9.514], [9.363, 7.896, 12.146], [8.077, 5.046, 7.833], [2.101, 3.8, 12.278], [4.354, 0.442, 10.879], [6.524, 4.74, 10.194], [0.458, 10.087, 13.682], [3.141, 4.172, 9.947], [10.345, 5.183, 12.686], [4.561, 0.718, 9.284], [2.078, 8.71, 9.417], [1.777, 4.71, 9.216], [4.184, 5.686, 7.721], [3.007, 8.209, 10.655], [8.884, 2.545, 7.945], [4.571, 6.675, 5.324], [6.017, 2.934, 6.087], [1.333, 4.062, 6.328], [7.282, 0.118, 10.836], [2.417, 7.116, 11.691], [7.22, 4.116, 12.676], [3.492, 9.642, 11.295], [9.097, 10.41, 7.303], [0.488, 4.044, 11.813], [2.568, 8.235, 5.343], [3.65, 1.817, 11.402], [8.727, 3.839, 6.972], [0.362, 0.163, 12.155], [7.113, 1.065, 9.512], [7.56, 3.459, 5.882], [8.939, 7.925, 10.608], [10.188, 4.301, 6.334], [7.822, 9.144, 10.448], [1.618, 2.688, 5.493], [0.97, 7.788, 8.696], [1.533, 6.265, 8.837], [9.864, 1.158, 11.383], [4.386, 8.223, 7.42], [10.152, 2.654, 11.912], [6.209, 0.022, 7.339], [9.91, 0.903, 9.78], [0.701, 8.116, 7.161], [10.209, 9.089, 5.143], [0.564, 4.312, 10.206], [3.403, 3.407, 11.346], [6.171, 10.5, 5.709], [0.667, 1.459, 7.599], [8.401, 6.459, 10.16], [4.655, 4.202, 12.032], [4.23, 7.404, 9.94], [5.818, 1.536, 5.248], [7.659, 10.104, 5.133], [1.819, 3.884, 7.849], [4.148, 8.184, 5.797], [5.887, 1.155, 8.448], [1.2, 8.951, 5.857], [4.926, 4.071, 5.694], [9.696, 1.158, 8.189], [5.078, 9.391, 5.208], [9.312, 9.616, 17.674], [6.174, 4.944, 11.791], [1.77, 10.483, 5.869], [5.759, 2.565, 7.658], [1.489, 7.736, 20.207], [4.304, 2.486, 23.443], [0.304, 9.49, 21.854], [5.256, 9.724, 14.956], [3.938, 2.137, 18.95], [10.351, 9.511, 19.658], [6.97, 7.736, 22.34], [9.524, 7.629, 19.438], [4.307, 5.985, 23.442], [3.161, 0.737, 23.864], [6.39, 0.744, 20.138], [5.603, 7.734, 23.812], [9.476, 4.237, 19.754], [0.306, 5.988, 21.854], [5.555, 9.488, 21.856], [9.815, 5.63, 17.632], [0.351, 4.236, 23.809], [8.08, 2.486, 22.051], [8.083, 5.986, 22.049], [0.987, 6.292, 16.371], [6.39, 9.533, 17.801], [3.778, 4.389, 16.958], [1.486, 4.188, 20.216], [2.686, 7.982, 18.628], [4.492, 7.318, 19.041], [1.451, 2.429, 18.149], [8.411, 4.236, 23.862], [0.138, 5.911, 19.663], [5.552, 2.487, 21.856], [3.162, 7.737, 23.864], [1.804, 5.929, 18.337], [4.418, 4.464, 19.77], [0.301, 2.485, 21.852], [9.556, 2.485, 23.439], [3.16, 4.237, 23.867], [9.43, 0.71, 19.971], [5.602, 4.235, 23.812], [9.559, 9.485, 23.442], [2.355, 7.787, 16.606], [9.555, 5.985, 23.439], [0.354, 0.737, 23.811], [8.28, 4.125, 17.986], [1.719, 4.236, 22.338], [2.832, 9.487, 22.052], [5.652, 4.443, 16.24], [5.555, 5.986, 21.855], [5.818, 0.154, 11.55], [6.786, 7.738, 20.217], [6.932, 4.222, 20.191], [8.413, 0.738, 23.867], [4.306, 9.486, 23.441], [6.969, 0.736, 22.341], [1.472, 0.435, 14.676], [2.59, 0.717, 18.49], [5.806, 5.969, 19.699], [9.83, 2.504, 14.966], [2.83, 2.487, 22.054], [2.833, 5.985, 22.052], [2.852, 3.972, 18.641], [5.602, 0.738, 23.814], [1.719, 0.736, 22.337], [5.694, 9.369, 19.628], [1.652, 5.808, 14.596], [8.081, 9.487, 22.058], [1.721, 7.736, 22.338], [1.482, 0.8, 20.23], [8.412, 7.733, 23.866], [0.353, 7.738, 23.81], [6.968, 4.236, 22.338], [3.742, 9.709, 19.288], [5.703, 2.629, 19.733], [10.478, 2.387, 19.709], [6.744, 5.716, 17.906], [1.324, 9.604, 18.231], [9.316, 2.427, 17.903], [8.309, 7.778, 17.233], [7.928, 2.875, 14.257], [7.306, 7.699, 15.533], [3.958, 7.883, 13.813], [3.058, 9.424, 15.068], [5.818, 0.729, 16.388], [1.214, 8.644, 13.687], [9.574, 10.102, 14.493], [6.44, 2.945, 17.877], [3.538, 0.355, 16.699], [10.034, 7.261, 15.547], [3.386, 5.952, 13.322], [7.789, 4.284, 15.959], [5.171, 5.823, 14.882], [10.447, 7.012, 13.511], [5.715, 2.75, 15.162], [5.877, 6.432, 12.365], [9.878, 0.857, 16.268], [5.954, 7.594, 14.136], [7.759, 1.075, 15.695]]}, "structure_after_r2SCAN": {"cell_angstrom": [10.5, 10.5, 29.0], "elements": "Si O Si O O Si Si O Si O O O O Si O Si O O O O Si O Si O O Si Si Si O O O O Si O O Si O O O Si O O O Si O Si O O O O O O O Si Si O O O O O O O Si Si Si O Si O O Si O O O Hf O O O Hf Hf O Hf O O O O O O O O O O Hf O O O Hf O O O Hf O O O O O Hf O O O Hf O Hf O Hf Hf O Hf O O O O O Hf Hf O Hf Hf O O O Hf O Hf Hf O O Hf O O O Hf O Hf Hf O O O Ce Ce O O Ce Ce O O O O O Ce O O Sc O O Ce Sc O", "tags": "00001100011011111111101000011110101011010100110101001100111000000000110012211121221212212221111111212211222122122122121112221111221221122122211111111111111111111111111", "positions_angstrom": [[4.75, 7.036, 8.48], [2.42, 5.132, 5.734], [0.911, 1.338, 5.999], [9.968, 1.146, 5.23], [8.377, 0.818, 11.828], [7.377, 5.708, 9.147], [4.015, 5.354, 6.112], [6.361, 6.863, 8.69], [9.177, 10.267, 5.663], [10.068, 8.1, 9.421], [9.562, 7.864, 12.064], [8.077, 5.046, 7.833], [2.185, 3.76, 12.276], [4.382, 0.42, 10.857], [6.518, 4.652, 10.049], [0.821, 10.238, 13.574], [3.19, 4.167, 9.941], [10.407, 5.103, 12.772], [4.559, 0.706, 9.267], [2.03, 8.721, 9.464], [1.819, 4.714, 9.217], [4.184, 5.686, 7.721], [2.97, 8.196, 10.683], [8.884, 2.545, 7.945], [4.571, 6.675, 5.324], [6.017, 2.934, 6.087], [1.333, 4.062, 6.328], [7.317, 0.09, 10.826], [2.351, 7.111, 11.73], [7.416, 4.089, 12.455], [3.494, 9.64, 11.281], [9.097, 10.41, 7.303], [0.59, 4.019, 11.842], [2.568, 8.235, 5.343], [3.727, 1.806, 11.41], [8.727, 3.839, 6.972], [0.511, 0.205, 12.037], [7.124, 1.036, 9.506], [7.56, 3.459, 5.882], [8.966, 7.884, 10.584], [10.188, 4.301, 6.334], [7.827, 9.087, 10.497], [1.618, 2.688, 5.493], [0.97, 7.788, 8.696], [1.559, 6.27, 8.841], [9.908, 1.148, 11.36], [4.386, 8.223, 7.42], [10.179, 2.652, 11.916], [6.209, 0.022, 7.339], [9.922, 0.906, 9.764], [0.701, 8.116, 7.161], [10.209, 9.089, 5.143], [0.628, 4.329, 10.244], [3.473, 3.397, 11.337], [6.171, 10.5, 5.709], [0.667, 1.459, 7.599], [8.372, 6.422, 10.191], [4.775, 4.161, 11.983], [4.179, 7.381, 9.94], [5.818, 1.536, 5.248], [7.659, 10.104, 5.133], [1.819, 3.884, 7.849], [4.148, 8.184, 5.797], [5.887, 1.155, 8.448], [1.2, 8.951, 5.857], [4.926, 4.071, 5.694], [9.696, 1.158, 8.189], [5.078, 9.391, 5.208], [9.827, 9.875, 17.448], [6.296, 4.87, 11.653], [1.77, 10.483, 5.869], [5.759, 2.565, 7.658], [2.062, 8.034, 19.888], [4.862, 2.768, 23.136], [0.862, 9.772, 21.548], [5.704, 9.894, 14.574], [4.466, 2.404, 18.628], [10.923, 9.774, 19.369], [7.528, 8.018, 22.033], [10.076, 7.91, 19.192], [4.865, 6.267, 23.135], [3.719, 1.019, 23.558], [6.919, 1.028, 19.813], [6.161, 8.017, 23.505], [10.029, 4.541, 19.549], [0.864, 6.27, 21.547], [6.112, 9.771, 21.549], [10.306, 5.921, 17.411], [0.909, 4.518, 23.502], [8.638, 2.768, 21.744], [8.64, 6.269, 21.742], [1.43, 6.525, 16.122], [6.924, 9.823, 17.467], [4.255, 4.631, 16.639], [2.038, 4.45, 19.912], [3.22, 8.249, 18.276], [5.021, 7.577, 18.655], [1.958, 2.674, 17.828], [8.968, 4.518, 23.555], [0.688, 6.213, 19.402], [6.11, 2.77, 21.549], [3.72, 8.019, 23.557], [2.327, 6.202, 18.049], [4.94, 4.731, 19.467], [0.859, 2.767, 21.545], [10.114, 2.767, 23.132], [3.718, 4.519, 23.56], [10.014, 0.983, 19.669], [6.16, 4.517, 23.505], [10.117, 9.767, 23.136], [2.838, 8.016, 16.255], [10.113, 6.267, 23.133], [0.912, 1.019, 23.504], [8.783, 4.456, 17.858], [2.277, 4.519, 22.032], [3.39, 9.769, 21.745], [6.173, 4.69, 16.063], [6.113, 6.268, 21.548], [5.844, 0.102, 11.52], [7.3, 8.024, 19.902], [7.482, 4.508, 19.848], [8.971, 1.02, 23.56], [4.864, 9.769, 23.134], [7.527, 1.018, 22.034], [1.924, 0.662, 14.379], [3.137, 0.976, 18.169], [6.297, 6.271, 19.408], [10.479, 2.803, 14.846], [3.388, 2.769, 21.747], [3.391, 6.267, 21.745], [3.373, 4.223, 18.341], [6.16, 1.02, 23.507], [2.277, 1.018, 22.03], [6.241, 9.663, 19.302], [2.031, 5.868, 14.389], [8.639, 9.769, 21.752], [2.279, 8.018, 22.031], [2.058, 1.069, 19.918], [8.97, 8.016, 23.559], [0.911, 8.02, 23.504], [7.526, 4.518, 22.031], [4.291, 9.971, 18.947], [6.207, 2.908, 19.438], [11.034, 2.675, 19.437], [7.239, 6.011, 17.631], [1.861, 9.886, 17.875], [9.79, 2.757, 17.707], [8.819, 8.093, 16.859], [8.598, 3.329, 14.086], [7.731, 7.967, 15.199], [4.333, 7.998, 13.504], [3.534, 9.682, 14.734], [6.364, 1.009, 15.995], [1.603, 8.826, 13.537], [10.017, 10.264, 14.496], [6.942, 3.242, 17.592], [4.088, 0.605, 16.36], [10.491, 7.448, 15.241], [3.849, 6.017, 13.292], [8.323, 4.637, 15.752], [5.633, 6.105, 14.725], [10.979, 7.091, 13.187], [6.228, 3.045, 14.95], [6.023, 6.387, 12.168], [10.421, 1.174, 16.134], [6.352, 7.823, 13.848], [8.3, 1.462, 15.442]]}, "run_times": ["melt and quench of 2 cells with the learned potential PET-MAD, 64 runs (167 atoms): 2,553 to 7,236 s each on 4 vCPUs (AMD EPYC, Intel Xeon).", "r²SCAN relaxation, 128 runs (167 atoms): 514 to 8,829 s each on 16 vCPUs (AMD EPYC, Intel Xeon).", "HSE06 single point, 4 runs (167 atoms): 463 to 1,348 s each on 16 vCPUs (AMD EPYC, Intel Xeon)."]}